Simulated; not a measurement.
{"subject": "Segregation of Ga to the coincidence interface of Al(111) with Ti-terminated TiN(111)", "series": ["Guests at the coincidence interface of Al(111) with Ti-terminated TiN(111), in which the guest changes", "Ga at the interfaces of Al (fcc), in which the other material or the faces that meet changes"], "method": "Plane-wave PAW r²SCAN, at a cutoff of 510 eV, with no spin–orbit coupling, zero-point energy or entropy. The periodic cell has 161 sites and one guest for every 0.90 nm² of the interface, 10.2 Å from its images. Its size is fixed, and its second interface, whose atoms are held, is 13.9 Å away across the Al. The learned potential PET-MAD proposed forms at the interface from 24 starts. r²SCAN relaxed 7 of those forms, mostly the likeliest to be lowest. The perfect crystal, in a cell of 256 sites, was searched likewise. The starts had the guest both on sites and in holes, and an atom that it replaces goes to the perfect crystal. A guest beside a vacancy wasn't tried, and a large one may lie lower there. Nor was it tried on the sites of the TiN or inside that, where it may lie lower. Relaxations ran to 0.015 eV/Å, looser than the program's default, on 4 k-points with a Gaussian smearing of 0.25 eV. Each energy is a single point on 28 k-points, at a smearing of 0.15 eV, with a search for lower electronic states, extrapolated to no smearing. In those the program solves a few k-points and interpolates to the rest, which isn't its default, and the search's trials take a coarser mesh. The other cells' meshes are about as dense. The other methods are such single points on r²SCAN's lowest structures, scaled to their own volume of Al: PBEsol (480 eV, lengths × 1.0048) and RPBE (480 eV, lengths × 1.0177). Neighbours are an element's atoms up to 1.25 times as far as its nearest. A Bader charge is left out where the program warned that the basins are ill-defined. A segregation energy is a form's energy less that of the guest's lowest form in the perfect crystal, so a negative one means that the interface binds it. Whether the guest would dissolve or precipitate isn't tested.", "known_errors": "In our tests on 6 cases at interfaces, twice the area moved the lowest segregation energy by 0.04 eV on average (8% of the mean size, and at most 0.11 eV), and the change in the work of separation by 0.07 eV on average (8% of the mean size, and at most 0.18 eV). Harder searches on other potentials found a form over 0.05 eV lower, in the bulk or at the interface, in none of 20 random cases, and on the faces in 4 of 20. None of those tests had a compound wire or SiO2. ", "lab_check": "Too few measurements could be compared to pass or fail our segregation energies at interfaces. Against the only one, a loosely measured enthalpy at Al's interface with Al₂O₃, r²SCAN bound the guest too weakly, by 57% of the measured size.", "clean_interface": {"method": "r²SCAN", "surface_cells_of_wire_and_partner": [13, 12], "angle_between_their_shortest_lattice_vectors_deg": 16.1, "wire_strain_percent": 0, "partner_principal_strains_percent": [-1.7, -1.7], "wire_thickness_A": 13.9, "partner_thickness_A": 9.6, "wire_atoms_in_a_full_layer": 13, "wire_atoms_added_at_the_interface": -1, "wires_outer_layers": [{"atoms": 12, "spacing_from_the_partners_first_layer_A": 2.22}], "pairs_across_the_interface": {"Al-N": {"shortest_A": 3.73}, "Al-Ti": {"shortest_A": 2.75, "within_3.37_A": {"pairs_per_nm2": 40.1, "mean_A": 2.79}}}, "parted_face": "The faces keep the interface's own arrangement or number of atoms, so they aren't both perfect.", "work_of_adhesion_against_a_perfect_face_J_m2": 3.71, "work_of_parting_one_layer_within_the_wire_J_m2": 1.79, "found_by": "learned potentials' searches over translations and the number of the wire's atoms, with the lowest forms relaxed in r²SCAN. The orientation and termination were chosen, and the interface was kept sharp."}, "in_the_perfect_crystal": [{"form": "in place of Al", "r²SCAN": {"site_without_the_guest": {"neighbours": "12 Al at a mean 2.82 Å", "Voronoi_volume_A3": 15.9}, "guest_to_neighbours_A": {"Al": [2.83, 2.83, 2.83, 2.83, 2.83, 2.83, 2.83, 2.83, 2.83, 2.83, 2.83, 2.83]}, "guest_Voronoi_volume_A3": 16.1, "largest_move_of_the_host_A": 0.01, "guest_Hirshfeld_moment_muB": 0.0}, "PBEsol": {"guest_Hirshfeld_moment_muB": 0.0}, "RPBE": {"guest_Hirshfeld_moment_muB": 0.0}}], "at_the_interface": [{"form": "in place of Al, 1.1 Å from the plane (the roomiest site)", "such_places_per_nm2": 3.34, "r²SCAN": {"site_without_the_guest": {"neighbours": "7 Al at a mean 2.89 Å and 3 Ti at a mean 2.78 Å", "Voronoi_volume_A3": 17.5}, "guest_to_neighbours_A": {"Al": [2.57, 2.9, 2.93, 2.93, 2.96, 2.96, 2.96], "Ti": [2.72, 2.73, 2.75]}, "guest_Voronoi_volume_A3": 17.3, "largest_move_of_the_host_A": 0.12, "guest_Bader_charge_e": -1.07, "guest_Hirshfeld_moment_muB": 0.0, "segregation_energy_eV": -0.31}, "PBEsol": {"guest_Hirshfeld_moment_muB": 0.0}, "RPBE": {"guest_Hirshfeld_moment_muB": 0.0}}, {"form": "in place of Al, 3.6 Å from the plane", "such_places_per_nm2": 3.34, "r²SCAN": {"site_without_the_guest": {"neighbours": "10 Al at a mean 2.79 Å", "Voronoi_volume_A3": 16.5}, "guest_to_neighbours_A": {"Al": [2.58, 2.74, 2.76, 2.77, 2.82, 2.83, 2.83, 2.83, 2.84, 2.85]}, "guest_Voronoi_volume_A3": 16.5, "largest_move_of_the_host_A": 0.11, "guest_Hirshfeld_moment_muB": 0.0, "segregation_energy_eV": -0.24}}, {"form": "in place of Al, 1.1 Å from the plane", "such_places_per_nm2": 3.34, "r²SCAN": {"site_without_the_guest": {"neighbours": "8 Al at a mean 2.91 Å and 3 Ti at a mean 2.79 Å", "Voronoi_volume_A3": 17.2}, "guest_to_neighbours_A": {"Al": [2.61, 2.86, 2.89, 2.96, 2.96, 3.0, 3.03, 3.09], "Ti": [2.73, 2.74, 2.78]}, "guest_Voronoi_volume_A3": 17.2, "largest_move_of_the_host_A": 0.11, "guest_Hirshfeld_moment_muB": 0.0, "segregation_energy_eV": -0.23}}, {"form": "in place of Al, 1.1 Å from the plane", "such_places_per_nm2": 3.34, "r²SCAN": {"site_without_the_guest": {"neighbours": "9 Al at a mean 2.92 Å and 3 Ti at a mean 2.81 Å", "Voronoi_volume_A3": 17.0}, "guest_to_neighbours_A": {"Al": [2.69, 2.88, 2.89, 2.93, 2.93, 2.95, 3.01, 3.05, 3.23], "Ti": [2.75, 2.77, 2.79]}, "guest_Voronoi_volume_A3": 17.1, "largest_move_of_the_host_A": 0.1, "guest_Bader_charge_e": -1.01, "guest_Hirshfeld_moment_muB": 0.0, "segregation_energy_eV": -0.18}}, {"form": "in place of Al, 1.1 Å from the plane", "such_places_per_nm2": 3.34, "r²SCAN": {"site_without_the_guest": {"neighbours": "9 Al at a mean 2.94 Å and 3 Ti at a mean 2.80 Å", "Voronoi_volume_A3": 17.2}, "guest_to_neighbours_A": {"Al": [2.7, 2.88, 2.9, 2.93, 2.96, 2.97, 3.03, 3.05, 3.16], "Ti": [2.74, 2.75, 2.81], "N": [3.72, 3.77, 3.79]}, "guest_Voronoi_volume_A3": 17.2, "largest_move_of_the_host_A": 0.05, "guest_Bader_charge_e": -1.0, "guest_Hirshfeld_moment_muB": 0.0, "segregation_energy_eV": -0.18}}, {"form": "in place of Al, 3.5 Å from the plane", "such_places_per_nm2": 3.34, "r²SCAN": {"site_without_the_guest": {"neighbours": "11 Al at a mean 2.83 Å", "Voronoi_volume_A3": 16.5}, "guest_to_neighbours_A": {"Al": [2.62, 2.79, 2.8, 2.8, 2.8, 2.81, 2.81, 2.85, 2.86, 2.86, 3.24]}, "guest_Voronoi_volume_A3": 16.6, "largest_move_of_the_host_A": 0.13, "guest_Hirshfeld_moment_muB": 0.0, "segregation_energy_eV": -0.15}}, {"form": "in place of Al, 3.5 Å from the plane (the tightest site)", "such_places_per_nm2": 1.11, "r²SCAN": {"site_without_the_guest": {"neighbours": "12 Al at a mean 2.85 Å", "Voronoi_volume_A3": 16.3}, "guest_to_neighbours_A": {"Al": [2.79, 2.79, 2.79, 2.86, 2.86, 2.87, 2.88, 2.88, 2.88, 2.89, 2.89, 2.9]}, "guest_Voronoi_volume_A3": 16.5, "largest_move_of_the_host_A": 0.04, "guest_Bader_charge_e": -0.82, "guest_Hirshfeld_moment_muB": 0.0, "segregation_energy_eV": -0.07}}], "lowest_form": {"segregation_energy_eV": {"r²SCAN": -0.31, "PBEsol": -0.23, "RPBE": -0.22}, "agreement": "The methods agree on the sign. In r²SCAN, PBEsol and RPBE the interface binds the guest. They span 0.09 eV, or 29% of the largest."}, "cohesion": {"method": "The cell is parted between its two materials by 13 Å of vacuum, with a dipole correction, and relaxed. The change in the work of separation is the guest's energy on the faces less that in its lowest form at the interface (Rice and Wang's measure), so a positive one strengthens it and a negative one embrittles it. This is ideal brittle parting, with no plasticity, and it matters only as far as the guest gathers there. r²SCAN relaxed 5 of the potential's forms on the faces. Some places that would also draw an added Al atom out of the perfect crystal aren't counted for an added guest. The two materials stay joined at the cell's second interface.", "lab_check": "This sort missed its lab check, of the sign of a guest's effect on adhesion. With the guest in the lowest form that counted on either face, r²SCAN (in some cases r²SCAN+rVV10) had the right sign in 12 of 13 cases where it lowers a measured adhesion, and in 6 of 11 where it raises one (3 of 11 before we found values on oxides' faces unsound, and stopped counting them). With the guest kept on the wire's face those were 9 of 13 and 9 of 11. Most of the measurements are loose, and a bare face can be far more reactive than a real one.", "doubts": ["Some of these results are doubtful; see the notes after them."], "with_the_guest_on_the_face_of_the_wire": {"form": "in place of Al, in the outermost plane of the face of Al", "r²SCAN": {"site_without_the_guest": {"neighbours": "6 Al at a mean 2.80 Å"}, "guest_off_that_site_A": 0.34, "guest_to_neighbours_A": {"Al": [2.67, 2.78, 2.79, 2.82, 2.85, 2.86]}, "largest_move_of_the_host_A": 0.28, "guest_Bader_charge_e": -0.64, "guest_Hirshfeld_moment_muB": 0.0, "change_in_work_function_eV": 0.01, "segregation_energy_eV": -0.47}, "PBEsol": {"guest_Hirshfeld_moment_muB": 0.0}, "RPBE": {"guest_Hirshfeld_moment_muB": 0.0}, "change_in_work_of_separation_eV_per_guest": {"r²SCAN": -0.17, "PBEsol": -0.14, "RPBE": -0.23}, "at_this_coverage": {"r²SCAN": {"J_m2": -0.03, "percent_of_the_clean_work": -0.7}}, "agreement": "The methods agree on the sign. In r²SCAN, PBEsol and RPBE it lowers the work of this parting, which isn't the easiest. They span 0.09 eV, or 39% of the largest."}, "with_the_guest_on_the_face_of_the_other_material": {"form": "added, 2.0 Å beyond the outermost plane of the face of TiN", "r²SCAN": {"guest_to_neighbours_A": {"Ti": [2.62, 2.62, 2.62], "N": [3.58, 3.58, 3.59]}, "largest_move_of_the_host_A": 0.06, "guest_Bader_charge_e": -0.76, "guest_Hirshfeld_moment_muB": 0.02, "change_in_work_function_eV": -0.06, "segregation_energy_eV": -0.7}, "PBEsol": {"guest_Hirshfeld_moment_muB": 0.03}, "RPBE": {"guest_Hirshfeld_moment_muB": 0.01}, "change_in_work_of_separation_eV_per_guest": {"r²SCAN": -0.39, "PBEsol": -0.34, "RPBE": -0.49}, "at_this_coverage": {"r²SCAN": {"J_m2": -0.07, "percent_of_the_clean_work": -1.7}}, "agreement": "The methods agree on the sign. In r²SCAN, PBEsol and RPBE it lowers the work of separation of the interface. They span 0.15 eV, or 31% of the largest."}, "notes_on_the_results": {"doubts": ["Relaxed again without the guest, the host of the form on the Al ends in another form, 0.11 eV below the clean parted cell in r²SCAN. The guest's energies there count from that host. If it takes that form only once the guest has gone, they're too high by as much.", "In r²SCAN, PBEsol and RPBE, on the faces, the cell without the guest is magnetic, and the guest can change its moments.", "The clean Al parts more easily within itself, so this isn't where the joint would break, and its own atoms may also gain by staying on the other face.", "So its faces are metastable, and the value of a guest that disturbs them is unsure by up to about 1.6 eV."]}}, "structure": {"about": "The lowest form at the interface, relaxed in r²SCAN, in Å, from the guest outwards. The interface is normal to z.", "cell": [[9.887, 2.446, 0.0], [-7.062, 7.339, 0.0], [0.0, 0.0, 23.501]], "atoms": "Ga 0.00 0.00 0.00; Al 0.44 -0.02 -2.53; Ti -1.16 1.22 2.14; Ti -0.46 -1.65 2.13; Ti 1.67 0.39 2.15; Al -2.77 0.87 -0.10; Al 2.18 1.96 -0.06; Al 2.80 -0.86 -0.08; Al -2.15 -2.02 -0.12; Al -0.63 2.90 -0.07; Al 0.63 -2.89 -0.11; Al -2.40 -0.08 -2.56; Al -0.98 -2.48 -2.51; N -1.63 -0.42 3.29; Al -1.04 2.40 -2.61; N 0.49 1.61 3.30; N 1.19 -1.24 3.29; Al 1.88 -2.44 -2.47; Ti -3.28 -0.82 2.12; Ti 0.97 3.25 2.14; Al 1.78 2.48 -2.60; Ti 2.36 -2.47 2.12; Al 3.26 0.05 -2.54; Ti 0.01 -0.02 4.51; N -2.34 2.44 3.29; N -0.92 -3.29 3.29; N 3.31 0.80 3.29; Ti -3.98 2.03 2.11; Ti -1.87 4.07 2.12; Ti -2.57 -3.69 2.12; Ti 4.49 -0.43 2.13; Al -1.00 0.79 -4.84; Al 1.47 4.83 -0.09; Al 3.57 -3.61 -0.11; Al 0.43 -1.65 -4.80; Al 4.98 1.16 -0.11; Al -3.84 2.38 -2.45; Al 1.84 0.79 -4.83; Ti -2.81 0.80 4.50; Ti -0.68 2.84 4.51; Ti -2.10 -2.05 4.50; Ti 2.13 2.02 4.51; Ti 0.72 -2.87 4.51; Ti 2.84 -0.84 4.51; N -4.45 0.40 3.29; N -0.21 4.47 3.29; N -3.75 -2.46 3.28; N 4.01 -2.06 3.29; Al -2.41 -1.66 -4.84; Al -5.57 1.57 -0.11; Al 4.64 -2.46 -2.50; Al -5.25 0.00 -2.50; Al 0.41 3.27 -4.85; Al 5.71 -1.62 -0.11; N -1.16 1.21 5.78; N -0.46 -1.65 5.77; N 1.66 0.38 5.78; Al 3.25 -1.65 -4.81; Al -3.83 0.80 -4.81; Al -2.43 3.25 -4.82; Al -0.99 -4.08 -4.81; Ti -6.10 -0.01 2.12; Al 6.06 -0.02 -2.48; N -3.28 -0.83 5.77; N 0.96 3.24 5.78; N 2.36 -2.47 5.78; Al 4.67 0.80 -4.83; Ti -3.51 3.65 4.50; Ti 4.96 1.20 4.50; N -5.16 3.24 3.29; Al -0.97 -0.85 -7.13; Ti -1.64 -0.42 7.05; Ti 0.48 1.61 7.05; Ti 1.18 -1.25 7.04; N -1.87 4.06 5.77; Al 0.44 1.61 -7.11; N -3.99 2.02 5.78; N 3.78 2.42 5.77; N 4.49 -0.43 5.76; Ti -5.63 1.61 4.51; Al 1.86 -0.85 -7.11; Ti 5.67 -1.65 4.50; Al -6.69 2.46 -2.45; Ti -6.80 2.83 2.11; Al -2.40 1.61 -7.12; Al -5.23 3.25 -4.77; Ti -2.33 2.44 7.04; Ti 3.30 0.79 7.05; Ti -0.93 -3.29 7.04; Al 0.45 -3.29 -7.12; Al 6.07 -1.64 -4.83; Al 3.28 1.62 -7.13; N -7.27 1.20 3.30; Al -3.80 -0.83 -7.15; Al 7.40 -2.46 -2.52; Al -2.38 -3.29 -7.15; Al -6.63 0.82 -4.81; Al -0.99 4.06 -7.14; N -0.03 -0.02 8.28; Ti -0.21 4.46 7.05; Ti -4.46 0.39 7.04; Ti 2.61 3.63 7.04; Ti 4.01 -2.06 7.04; Al 1.86 4.07 -7.12; Al 3.25 -3.29 -7.13; Al 4.68 -0.84 -7.15; N -2.13 -2.05 8.23; N -2.82 0.80 8.26; N 2.83 -0.86 8.26; N 2.14 1.98 8.28; N 0.70 -2.88 8.26; N -0.67 2.86 8.28; Al -5.21 1.62 -7.13; Ti -5.17 3.24 7.04; Ti 6.13 -0.02 7.03; N -6.81 2.83 5.78; Al 0.51 -0.04 -9.38; N 7.32 -1.24 5.76; Ti 1.62 0.30 9.40; Ti -1.21 1.27 9.40; Ti -0.52 -1.65 9.44; N 4.95 1.17 8.23; N -3.50 3.66 8.26; Al -2.35 -0.04 -9.44; Al -0.99 2.38 -9.38; Al -0.92 -2.47 -9.46; Al 1.85 2.47 -9.38; Ti -8.45 2.43 4.50; Al 1.90 -2.48 -9.44; Al 3.29 -0.01 -9.43; Ti 1.04 3.24 9.40; Ti -3.33 -0.83 9.40; Ti 2.34 -2.49 9.43; N -5.63 1.58 8.26; N 5.68 -1.65 8.23; Ti -2.54 -3.66 9.40; Ti 4.50 -0.48 9.40; Ti -3.99 2.05 9.43; Ti 3.81 2.36 9.44; Al -3.80 2.40 -9.45; Al -5.22 0.00 -9.46; Al 4.68 -2.50 -9.45; Al 6.11 -0.02 -9.44; Ti 5.23 -3.23 9.44; Al -0.77 0.54 -11.64; Al -6.61 2.45 -9.44; Al 0.84 -1.55 11.71; Al 2.03 1.05 -11.64; Ti -6.78 2.81 9.43; N -8.45 2.42 8.26; Al -2.32 -1.70 11.73; Al 0.19 3.22 -11.64; Al -2.43 2.88 11.71; Al 7.50 -2.47 -9.43; Al 3.49 -1.66 11.71; Al -3.85 0.64 11.71; Al -1.01 -3.95 11.71; Al 4.75 0.83 11.73; Al -5.17 3.24 11.68; Al 6.08 -1.65 11.73; Al -6.84 1.05 11.71"}, "run_times": ["relaxations with the learned potential PET-MAD, which propose the guest's sites, 3 runs (161 to 256 atoms): 179 to 264 s each on 16 vCPUs (AMD EPYC, Intel Xeon).", "r²SCAN relaxation, 13 runs (161 to 257 atoms): 65 to 386 s each on 8 vCPUs (AMD EPYC, AMD EPYC 9755, Intel Xeon).", "r²SCAN single point, with a search for lower electronic states, in the DFT code, 2 runs (256 atoms): 269 to 291 s each on 32 vCPUs (Intel Xeon).", "PBEsol stresses of the perfect crystal, for its lattice, in the DFT code (1 atoms): 4 s on 16 vCPUs (AMD EPYC).", "PBEsol single point, with a search for lower electronic states, in the DFT code, 9 runs (161 to 256 atoms): 17 to 70 s each on one H100.", "RPBE stresses of the perfect crystal, for its lattice, in the DFT code (1 atoms): 4 s on 16 vCPUs (AMD EPYC).", "RPBE single point, with a search for lower electronic states, in the DFT code, 9 runs (161 to 256 atoms): 17 to 78 s each on one H100.", "r²SCAN single point, with a search for lower electronic states, in the DFT code, 2 runs (161 atoms): 36 to 109 s each on one H200.", "r²SCAN single point, with a search for lower electronic states, in the DFT code, 7 runs (161 atoms): 420 to 1,202 s each on 16 vCPUs (AMD EPYC, Intel Xeon).", "PBEsol single point, with a search for lower electronic states, in the DFT code (161 atoms): 537 s on 16 vCPUs (Intel Xeon).", "RPBE single point, with a search for lower electronic states, in the DFT code (161 atoms): 276 s on 16 vCPUs (Intel Xeon).", "r²SCAN relaxation, in which at least one calculation stopped for want of memory: 230 s on 8 vCPUs (AMD EPYC).", "r²SCAN relaxation (161 atoms): 27 s on one H200.", "r²SCAN relaxation, 5 runs (161 to 162 atoms): 17 to 39 s each on one H100.", "r²SCAN relaxation, 4 runs (161 atoms): 258 to 622 s each on 16 vCPUs (AMD EPYC, Intel Xeon).", "r²SCAN single point, with a search for lower electronic states, in the DFT code, 6 runs (161 to 162 atoms): 128 to 188 s each on one H100."]}